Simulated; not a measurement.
{"formula": "WB", "space_group": "I4_1/amd", "property": "relaxed structure and ground state", "method": {"name": "RPBE", "program": "dft", "in_general": "The crystal is relaxed with density functional theory in a plane-wave PAW code, using RPBE, a GGA functional, with spin. DFT starts from a learned potential's guess (PET-MAD or PET-OMat) where that lies near the starting structure, and from the starting structure too where the guess goes far. A few collinear magnetic orders are tried wherever a moment survives, and the relaxation keeps the starting symmetry unless such an order lowers it. All this is at 0 K, for perfectly ordered crystals, without zero-point energy, spin–orbit coupling, a Hubbard U or long-range dispersion forces."}, "structure": {"origin_choice": 2, "cell": {"a": 3.156, "c": 17.046}, "sites": [["W", "8e", 0, 0.25, 0.0719], ["B", "8e", 0, 0.25, 0.2188]], "relaxed_in": "RPBE", "starting_structure": "a measured one from the Crystallography Open Database", "before_relaxation": {"space_group": "I4_1/amd", "origin_choice": 2, "cell": {"a": 3.115, "c": 16.93}, "sites": [["W", "8e", 0, 0.25, 0.072], ["B", "8e", 0, 0.25, 0.227]]}}, "values": {"volume_Å3_per_atom": 10.61, "density_g_per_cm3": 15.23, "formation_energy_eV_per_atom": -0.361, "band_gap_eV": 0.0, "magnetic_order": "none"}, "measured": ["Measured at an unlisted temperature: a = 3.115 Å and c = 16.930 Å (Wyckoff, Crystal Structures, volume 1, 1963; COD 9008954). The relaxed volume is 3.4% larger. In the measured cell, the relaxed fractional coordinates put every atom within 0.14 Å of its measured place. One B atom's 2 nearest B in the measured crystal lie at a mean of 1.74 Å, and in the relaxed one the same atoms lie at a mean of 1.90 Å. Either the calculation or the measurement may be at fault, since published coordinates are often much less sure than the cell."], "notes_on_the_results": {"notes": ["Relaxed WB: space group I4_1/amd, 8 atoms in the primitive cell, 10.61 Å³ per atom, 15.23 g/cm³", "Neighbours: W has 7 B (4 at 2.34, 2 at 2.36 and 1 at 2.50 Å) and 10 W (4 at 2.87, 2 at 2.91 and 4 at 3.16 Å). B has 2 B at 1.90 Å (112° apart) and 7 W (4 at 2.34, 2 at 2.36 and 1 at 2.50 Å).", "Formation energy: −0.361 eV per atom, from bcc W (space group Im-3m) and α-rhombohedral B (space group R-3m).", "Magnetism: no moments. No lower state came from starting with parallel spins.", "Band gap (RPBE): none, so it is a metal. The density of states at the Fermi level, averaged over about 0.1 eV, is 0.31 per eV per atom."]}, "run_times": {"this_calculation": ["RPBE single point, 5 runs (8 atoms): from 6 s (100 k-points, spin-polarised) to 10 s (1,024 k-points) on 4 vCPUs (Intel Xeon), summing to 38 s.", "RPBE relaxation (8 atoms, 576 k-points, 6 steps): 14 s on 4 vCPUs (Intel Xeon).", "RPBE single point with band energies (8 atoms, 675 k-points, bands at 255 k-points): 17 s on 4 vCPUs (Intel Xeon).", "Together these used 4.6 vCPU-minutes."]}}